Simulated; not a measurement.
{"formula": "Sr3Ga3Al2", "space_group": "Pnma", "property": "Bader charges", "method": {"name": "r²SCAN, with Bader's analysis of the density", "program": "our DFT code", "known_error": "In our tests on over 100 crystals, our DFT code's and VASP's mean charges of an element differed by 0.01 e in the median, and by about 0.3 e at most, in perchlorates, where our DFT code's match a calculation with all the electrons."}, "notes": ["Sites are numbered by element in the order of the structure's list, and are given only where an element's atoms differ by 0.05 e or more.", "A Bader charge is not an oxidation state: in a salt it's usually smaller, and in an alloy it also counts how the atoms share the space.", "Our own script averages the atoms' charges, and gives any maximum of the density on a bond between two like atoms of a non-metal or metalloid to those atoms.", "Electrons between the atoms, as in an electride, count as an atom's unless the density has a maximum there."], "structure": {"cell": {"a": 8.563, "b": 15.535, "c": 6.327}, "sites": [["Sr", "4c", 0.1888, 0.25, 0.0991], ["Sr", "8d", 0.0424, 0.1094, 0.6274], ["Ga", "4c", 0.3317, 0.25, 0.5778], ["Ga", "8d", 0.187, 0.0372, 0.1224], ["Al", "8d", 0.1045, 0.5966, 0.8883]], "relaxed_in": "r²SCAN", "starting_structure": "a calculated one from the Alexandria database"}, "values": {"mean_charges_e": {"Sr": 1.29, "Ga": -1.59, "Al": 0.44}, "charges_of_unlike_sites_e": {"Ga1": -1.7, "Ga2": -1.53}, "mean_basin_volumes_Å3": {"Sr": 21.5, "Ga": 35.4, "Al": 19.9}}, "ground_state": {"method": "r²SCAN", "program": "our DFT code", "energy_above_hull_meV_per_atom": 35, "magnetic_order": "none"}, "notes_on_the_results": {"notes": ["The remaining notes are on the crystal's structure and ground state.", "Another structure of this formula, one from Alexandria in space group Cmcm, lies 19 meV per atom below the crystal."]}, "run_times": {"this_property": ["Our DFT code, r²SCAN single point with Bader charges (32 atoms, 120 k-points): 83 s on 16 vCPUs (Intel Xeon)."]}}